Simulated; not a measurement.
{"formula": "V5Se4", "space_group": "C2/m", "property": "dilute substitutional solute", "of": {"solute": "Rh"}, "method": {"name": "r²SCAN supercell, relaxed in a fixed cell and corrected for its strain", "program": "dft", "known_error": "In pure non-magnetic metals, plain r²SCAN missed 22 measured heats of solution by 0.13 eV on average and up to 0.5, 32 changes of volume by 0.6 Å³ and up to 3.8, with transition metals' the worst, and 18 bindings with a vacancy by 0.07 eV and up to 0.2, and all three heats at saturation were 0.3 to 0.7 eV too high; no compound was checked; no magnet was checked in this functional."}, "notes": ["One atom of Rh took the place of one of Se or V in an antiferromagnetic supercell of 54 atoms that repeats every 9.8 Å, and the atoms were relaxed in the fixed cell. Each of five unlike sites was calculated.", "An element's sites are numbered in the order in which the structure lists them.", "The remaining notes are on the crystal's structure and ground state.", "r²SCAN can give a metal moments that are too large, or that the real one lacks, and can choose the wrong order.", "r²SCAN's large moments on V made several metals' volumes over 5% too large in our tests."], "caution": "Some of these results are doubtful; see the notes after them.", "values": {"replaces": "Se", "site": ["Se", "4i", 0.0652, 0, 0.339], "heat_of_solution_from_its_element_eV": 0.97, "chemical_potential_of_the_replaced_atom_for_that_heat_from_its_element_eV": -2.12, "heat_of_solution_at_saturation_eV": 2.74, "change_of_volume_Å3_per_solute_atom": -6.1, "solute_moment_μB": 0.4}, "structure": {"cell": {"a": 12.832, "b": 3.817, "c": 9.035, "beta": 131.63}, "sites": [["V", "2a", 0, 0, 0], ["V", "4i", 0.3078, 0, 0.6912], ["V", "4i", 0.4053, 0, 0.0727], ["Se", "4i", 0.0652, 0, 0.339], ["Se", "4i", 0.2628, 0, 0.1903]], "relaxed_in": "r²SCAN", "starting_structure": "a calculated one from the Materials Project"}, "ground_state": {"method": "r²SCAN", "program": "dft", "energy_above_hull_meV_per_atom": 63, "magnetic_order": "antiferromagnetic"}, "notes_on_the_results": {"notes": ["Its heat of solution on Se1 is 0.97 eV, counted from fcc Rh (space group Fm-3m). By these energies the host lies above a mixture of other phases, and so can't grow in equilibrium. The conditions that those would set stand in for its growth, with a chemical potential, counted from the element at 0 K, of −2.12 eV for Se. The heat would be 1.03 eV on Se2, 1.04 eV on V1, 1.10 eV on V2 and 1.62 eV on V3. At saturation the heat on Se1 is 2.74 eV, with chemical potentials, counted from the elements at 0 K, of −1.77 eV for Rh and −2.12 eV for Se, in equilibrium with elemental V, solid VSe from the Materials Project and solid V₁₅Rh (structure by analogy). That heat depends on how stable solid V₁₅Rh really is, for which only a predicted structure was used. The higher the heat at saturation, the less dissolves. The host lies 63 meV per atom above its competing phases of other formulas, and is taken as level with them for the chemical potentials, which is a convention: setting them by the host and some of those phases could move a heat by many times that much.", "With the Rh on Se1, relaxing moves the nearest atoms: 6 V by between 0.10 Å inwards and 0.02 Å outwards. The Rh ends 0.22 Å off the site, and as nearest neighbours has 6 V at 2.61 to 2.69 Å. By the cell's stress and the host's bulk modulus, each atom of Rh would shrink the crystal by 6.1 Å³, or 33% of a mean atom's volume. The Rh has a moment of 0.37 μB. A real solute's may fluctuate or be screened, which this calculation can't show, and its size and heat depend on it.", "On Se2 the Rh would change the volume by −6.4 Å³, has next to no moment, and has 6 V at 2.53 to 2.78 Å. On V1 it would change the volume by −1.5 Å³, has a moment of 0.17 μB, and has 4 Se at 2.62 to 2.65 Å and 8 V at 2.65 to 2.82 Å. On V2 it would change the volume by −0.6 Å³, has a moment of 0.84 μB, and has 5 Se at 2.61 to 2.72 Å and 4 V at 2.72 Å. On V3 it would change the volume by +2.4 Å³, has a moment of 1.23 μB, and has 4 V at 2.63 to 2.76 Å and 5 Se at 2.68 to 2.72 Å.", "No site between the atoms was calculated. Each cell was relaxed again after the Rh had been pushed 0.3 Å off its place, so that no symmetry could hold it. That gained no more than 0.02 eV. A lower form may still have been missed. Zero-point motion and the entropy of vibrations are left out.", "Only the neutral solute was calculated. The host's bands only touch or overlap slightly, so the real crystal may have a gap, and a charged solute may then cost less.", "The remaining notes are on the crystal's structure and ground state.", "The crystal's relaxation began in space group I4/m with 9 atoms in the primitive cell, and didn't keep that symmetry.", "The ground state's bands, in r²SCAN, touch or overlap only slightly, and that functional can close a real gap."]}, "run_times": {"this_property": ["Choice of a supercell: 3 s on 16 vCPUs (AMD EPYC).", "r²SCAN single point (18 atoms, 450 k-points, spin-polarised): 79 s on 16 vCPUs (AMD EPYC).", "r²SCAN single point, 17 runs (spin-polarised): from 46 s (54 atoms, 18 k-points) to 10 min (54 atoms, 150 k-points) on 16 vCPUs (AMD EPYC), summing to 59 min.", "r²SCAN relaxation in a fixed cell, 15 runs (54 atoms, 18 k-points, spin-polarised): from 74 s (4 steps) to 3.8 min (6 steps) on 16 vCPUs, summing to 35 min.", "Together these used 25 vCPU-hours.", "Its runs, timed or not, include those on the perfect crystal, but not any shared ones behind its elements' energies and its competing phases."]}}